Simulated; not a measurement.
{"formula": "La2AgAl2", "space_group": "C2/m", "property": "electric field gradients and quadrupole couplings", "method": {"name": "r²SCAN", "program": "dft", "known_error": "In our tests on 74 crystals, 83 quadrupole couplings of various elements lay typically 10% from the measured ones, and within 25% four times in five, though small ones can be far off."}, "notes": ["The gradients are for atoms at rest. Vzz is the tensor's principal value of largest size. A coupling is the size of eQVzz/h, for the isotope's tabulated quadrupole moment Q (Stone, IAEA, INDC(NDS)-0833, 2021). A site's number counts its element's sites in the structure's order."], "caution": "Some of these results are doubtful; see the notes after them.", "structure": {"cell": {"a": 12.028, "b": 4.816, "c": 9.467, "beta": 113.16}, "sites": [["La", "4i", 0.114, 0, 0.3945], ["La", "4i", 0.1469, 0, 0.0148], ["Ag", "4i", 0.2192, 0, 0.7315], ["Al", "4i", 0.4068, 0, 0.3437], ["Al", "4i", 0.4607, 0, 0.8454]], "relaxed_in": "r²SCAN", "starting_structure": "a calculated one from the Alexandria database"}, "values": {"sites": {"La1": {"Vzz_1e21_V_per_m2": 7.88, "asymmetry": 0.19, "isotope": "139La", "quadrupole_coupling_size_MHz": 39.2, "highest_NQR_line_MHz": 8.38}, "La2": {"Vzz_1e21_V_per_m2": 12.7, "asymmetry": 0.46, "isotope": "139La", "quadrupole_coupling_size_MHz": 63.0, "highest_NQR_line_MHz": 13.2}, "Ag": {"Vzz_1e21_V_per_m2": 18.1, "asymmetry": 0.02}, "Al1": {"Vzz_1e21_V_per_m2": 1.29, "asymmetry": 0.57, "Vzz_axis": "at 80° to its shortest bond (to Ag)", "isotope": "27Al", "quadrupole_coupling_size_MHz": 4.58, "highest_NQR_line_MHz": 1.3}, "Al2": {"Vzz_1e21_V_per_m2": -1.51, "asymmetry": 0.42, "Vzz_axis": "along b", "isotope": "27Al", "quadrupole_coupling_size_MHz": 5.34, "highest_NQR_line_MHz": 1.55}}}, "ground_state": {"method": "r²SCAN", "program": "dft", "energy_above_hull_meV_per_atom": 45, "magnetic_order": "none"}, "notes_on_the_results": {"notes": ["By Löwdin's projections, Al1's p orbital along the axis of Vzz holds 0.71 electrons, and the two across it 0.86 each on average; Al2's p orbital along the axis of Vzz holds 0.79 electrons, and the two across it 0.76 each on average. These counts move charge from anions to cations, so they compare only between sites with like neighbours, and to about 0.03 electron. In our tests an imbalance of under 0.2 electron followed the gradient poorly.", "At La1, La2 and Ag, a coarser mesh of k-points may change the gradient by up to a quarter, or by 0.04 × 10²¹ V/m² where it is small."]}, "run_times": {"this_property": ["r²SCAN single point with electric field gradients, 2 runs (10 atoms): 22 s (810 k-points) and 27 s (1,728 k-points) on 16 vCPUs (Intel Xeon).", "r²SCAN single point (10 atoms, 400 k-points): 9 s on 16 vCPUs (AMD EPYC).", "Together these used 15 vCPU-minutes."]}}